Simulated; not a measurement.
{"formula": "InAsO4·H2O", "space_group": "P-1", "property": "electronic permittivity and Born charges", "method": {"name": "HSE06 perturbation theory, with the ions held, on the structure from r²SCAN", "program": "dft", "known_error": "In our tests of HSE06 on 19 crystals without moments, the electronic permittivity was typically 2% from the measured one, and at worst 35% too low, but no tested crystal was molecular or hydrogen-bonded."}, "notes": ["The indices and the reflectance, at normal incidence, hold well below the gap and above the vibrations, and the polarisability is by Clausius and Mossotti's relation. A single permittivity is a mean over directions, and the single index and the reflectance follow from the mean electronic permittivity. The principal indices are listed lowest first, and the birefringence is their spread.", "Tensors have x along a and y in the plane of a and b, and a Born tensor is that of the atom at its site's listed position, with a row for each direction of the field. An element's sites are numbered in the structure's order.", "The structure's stability wasn't tested in HSE06.", "The remaining notes are on the crystal's structure and ground state.", "The gap in r²SCAN is typically 20 to 30% too narrow, by our tests."], "values": {"electronic_permittivity": 2.99, "refractive_index": 1.73, "principal_refractive_indices": [1.717, 1.726, 1.749], "birefringence": 0.033, "reflectance_below_the_gap": 0.072, "electronic_polarisability_Å3_per_formula_unit": 9.44, "electronic_permittivity_tensor": [[2.99, 0.03, 0], [0.03, 3.05, -0.02], [0, -0.02, 2.95]], "born_charges_e": [{"site": "In", "mean": 3.56, "tensor": [[3.53, 0.24, 0.21], [0, 3.47, 0.03], [-0.34, 0.04, 3.68]]}, {"site": "H1", "mean": 0.67, "tensor": [[0.48, -0.46, 0.01], [-0.23, 1.14, 0.02], [0.02, -0.02, 0.39]]}, {"site": "H2", "mean": 0.63, "tensor": [[0.66, 0.42, -0.14], [0.41, 0.88, -0.18], [-0.01, -0.05, 0.36]]}, {"site": "As", "mean": 3.51, "tensor": [[3.47, -0.14, -0.32], [0.13, 3.55, -0.18], [0.42, -0.24, 3.51]]}, {"site": "O1", "mean": -1.64, "tensor": [[-1.16, -0.04, -0.06], [-0.06, -1.14, -0.04], [-0.21, -0.13, -2.62]]}, {"site": "O2", "mean": -1.97, "tensor": [[-1.24, -0.33, 0.14], [-0.35, -2.51, 0.41], [0.16, 0.47, -2.16]]}, {"site": "O3", "mean": -1.76, "tensor": [[-2.03, 0.53, 0.16], [0.54, -2.02, -0.17], [0.08, -0.12, -1.23]]}, {"site": "O4", "mean": -1.24, "tensor": [[-1.3, 0.18, 0.03], [-0.02, -1.61, 0.13], [-0.03, 0.06, -0.79]]}, {"site": "O5", "mean": -1.77, "tensor": [[-2.41, -0.39, -0.05], [-0.43, -1.76, -0.04], [-0.09, -0.02, -1.14]]}]}, "structure": {"cell": {"a": 5.522, "b": 5.707, "c": 6.715, "alpha": 98.67, "beta": 94.57, "gamma": 107.32}, "sites": [["In", "2i", 0.1328, 0.2271, 0.219], ["H", "2i", 0.3927, 0.8622, 0.2608], ["H", "2i", 0.428, 0.8834, 0.7905], ["As", "2i", 0.2367, 0.3795, 0.7432], ["O", "2i", 0.0557, 0.262, 0.5194], ["O", "2i", 0.1453, 0.1522, 0.889], ["O", "2i", 0.1831, 0.6417, 0.8548], ["O", "2i", 0.4177, 0.0416, 0.2703], ["O", "2i", 0.4459, 0.5661, 0.2607]], "relaxed_in": "r²SCAN", "starting_structure": "a measured one from the Crystallography Open Database"}, "ground_state": {"method": "r²SCAN", "program": "dft", "energy_above_hull_meV_per_atom": 0, "magnetic_order": "none"}, "run_times": {"this_property": ["HSE06 single point (18 atoms, 18 k-points): 12 s on 16 vCPUs (AMD EPYC).", "HSE06 DFPT permittivity and Born charges with their ground state (18 atoms, 18 k-points, further k-points of its own for the field's response): 86 s on 16 vCPUs (AMD EPYC).", "Together these used 26 vCPU-minutes."]}}